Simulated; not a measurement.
{"formula": "GeSi", "crystal": "ordered SiGe", "space_group": "F-43m", "property": "how much a point defect lowers the lattice thermal conductivity", "of": {"defect": "Nb on Si's site", "site": "4c (0.25, 0.25, 0.25)", "charge": -1, "unpaired_electrons": 2, "guest's_distance_from_that_site_in_r²SCAN_Å": 0.01, "masses_amu": {"Nb": 92.9, "Si": 28.1}, "1e20_per_cm3_as_percent_of_the_atoms": 0.21}, "series": ["Defects on Si's site in ordered SiGe, at a charge of −1, as scatterers of heat", "Nb on Si's site in ordered SiGe, at each charge, as a scatterer of heat", "Nb on Si's site in different crystals, at a charge of −1, as a scatterer of heat"], "method": {"programs": "VASP 6.6.1 for the forces, phono3py 4.13 for three-phonon scattering and the Boltzmann equation, FourPhonon 1.3 for four-phonon scattering, and our own scripts for the sum over the three lowest branches, isotope scattering (by Tamura's formula), relaxations, force constants and T-matrix", "steps": ["The defect's spin and starting structure were taken from a separate search of ours in VASP, among several structures.", "It was relaxed in r²SCAN in supercells of 64 and 216 sites, and from r²SCAN's structure in HSE06 and in PBEsol in 64, each at that method's own lattice constants, in a uniform background charge, with its spin held. Since one k-point can distort a defect in the small supercell, r²SCAN relaxed it there with 4 symmetric ones, and the force that one alone then leaves was taken out of the other two methods' relaxations. Its distances and stretching constants are given for the large supercell in r²SCAN, and for the small one in the other two. ", "In each of those, force constants were calculated for the guest and its first neighbours, and for any far-moved or spin-bearing atoms and their neighbours, by moves of ±0.02 Å, with symmetry used for equivalent atoms. In r²SCAN's small supercell that was done for the nearest 17 atoms, out to about the second neighbours, and every method takes the outer ones' part from there. HSE06 and PBEsol take the change from the small supercell to the large one from r²SCAN. Further out, to about 11 Å, the change in the force constants comes from the defect's strain and the pure crystal's third-order constants.", "Each phonon's rate of scattering is the T-matrix's, which holds to all orders for one defect in an endless crystal (after Mingo and others, 2010). It's averaged over the defect's orientations, multiplied by the concentration, and added to the phonon's other rates. A rate that is given for a frequency is a weighted mean over the phonons within about 12% of it, each scaled to it as the fourth power (or within about 20% and as the square, for the pure crystal's). So near a sharp resonance it can be far from the rate at that very frequency. Mass and bonds interfere, so their separate parts don't add up to the whole. A resonance here is a frequency at which one scattering channel's phase shift rises through an odd multiple of π/2, where that channel scatters as strongly as it can. It may be sharp or very broad, and is counted only if the shift goes on by at least 0.1π before it falls back. The shifts are found with the crystal's spectrum smoothed over about 0.2% of its highest frequency, so a resonance that needs a sharper feature of that spectrum, such as a flat band's edge, isn't counted. In 200 tests on coarser grids of frequencies and wavevectors, 96% gave the same result within 3%. In the others the lowest resonance moved by up to 60%, or was found on only one grid.", "The pure crystal was relaxed in each method, at 0 K and with no thermal expansion. HSE06's was relaxed in r²SCAN with the hybrid's change in the forces and stress added, as found in a supercell of 64 atoms.", "Its harmonic force constants come from moving each atom by ±0.02 Å, in r²SCAN in a supercell of 216 atoms. HSE06's and PBEsol's are those, plus the method's own difference from r²SCAN in 64 atoms. Each supercell has one k-point, away from Γ, and a cutoff of 420 eV. The host's Ge has its d shell in the PAW core. The dipoles' long-range part has VASP's Born charges in PBEsol, and the electronic permittivity in r²SCAN from our DFT code.", "Its third- and fourth-order constants were fitted to the forces in small, randomly shaken supercells, in r²SCAN and in PBEsol. HSE06 has no fit of its own. It takes r²SCAN's, with the third order multiplied by 1.01, the ratio of the two methods' cubic forces in one shaken supercell.", "The conductivity is the lattice's alone, with three-phonon, four-phonon and natural isotope scattering, and is a mean over directions unless one is named. Relaxation times were summed over a mesh of 29,791 wavevectors, except in the three lowest branches, which our own script summed over 6,000 distinct ones that crowd towards Γ. There the three- and four-phonon rates are interpolated, with the three-phonon ones near Γ calculated on meshes two and four times as fine. For longer waves than were calculated, both are taken to fall as the square of the frequency. What the full solution of the Boltzmann equation adds to the relaxation times' result was taken from a mesh of 9,261 wavevectors, and the tunnelling between branches was added."], "known_error": "This method missed our pass mark against measurements at 300 K. For 11 impurities that give few free carriers, r²SCAN's added thermal resistivity is typically off by a factor of 1.6, either way, where the mark was 1.5. The worst three are off by 2.5 to 3, and the conductivity itself typically by 22%. Of 21 pairs of their samples that differ clearly, 15 are in the right order. A twelfth impurity gave no result. It's much worse for dopants that give free carriers. For five in Si, 3C-SiC and GaN, the measured added resistivity is typically four times r²SCAN's, and can be far more, probably because the carriers' own scattering is left out. So these values aren't those of a crystal with that many free carriers. The change in the force constants is cut off beyond the nearest atoms, in every method alike. Against r²SCAN's own forces for a frozen sound wave, on ten dopants, that put the bonds' part of the scattering off by about 10% in the middle of the acoustic band, and by a typical factor of 1.5 (2.7 at worst) at the lowest frequencies tested, either way. Against published calculations of 12 defects, r²SCAN's added resistivity is within 40% for nine. For three shallow dopants it's about two to four times smaller than theirs, which we haven't explained."}, "results": {"r²SCAN": {"mean_conductivity_at_300_K_without_free_carriers_W_per_m_K": {"pure": 128, "1e17 per cm³": 127, "1e18 per cm³": 119, "1e19 per cm³": 88.1, "1e20 per cm³": 44.2, "1e21 per cm³": 17.8}, "defects_per_cm3_that_lower_it_by": {"a tenth": 1.5e+18, "half": 3.4e+19}, "with_1e20_defects_per_cm3": {"fall_at_300_K_percent": 65, "added_thermal_resistivity_at_300_K_m_K_per_kW": 15, "conductivity_at_300_K_with_part_of_the_scattering_W_per_m_K": {"the change of mass alone": 73.5, "the change of the bonds alone": 51.9}, "other_conductivities_W_per_m_K": {"at 200 K": {"pure": 194, "with_defects": 62.7}, "at 400 K": {"pure": 95.0, "with_defects": 35.6}, "at 600 K": {"pure": 61.1, "with_defects": 26.6}, "with boundaries that limit free paths to 20 nm, at 300 K": {"pure": 10.5, "with_defects": 7.29}, "with boundaries that limit free paths to 100 nm, at 300 K": {"pure": 29.5, "with_defects": 14.1}, "with boundaries that limit free paths to 1000 nm, at 300 K": {"pure": 73.1, "with_defects": 24.0}}, "below_which_half_of_the_heat_is_carried_by_relaxation_times_at_300_K": {"frequency_THz": {"pure": 2.1}, "free_path_nm": {"pure": 780}}, "mean_scattering_rates_of_phonons_at_300_K_per_ns": {"0.5 THz": {"by_the_defects": 0.038, "by_their_mass_alone": 0.0079, "by_their_bonds_alone": 0.029, "in_the_pure_crystal": 0.74}, "1 THz": {"by_the_defects": 0.73, "by_their_mass_alone": 0.15, "by_their_bonds_alone": 0.52, "in_the_pure_crystal": 1.9}, "1.5 THz": {"by_the_defects": 6.1, "by_their_mass_alone": 1.0, "by_their_bonds_alone": 3.4, "in_the_pure_crystal": 2.6}, "2 THz": {"by_the_defects": 150, "by_their_mass_alone": 6.4, "by_their_bonds_alone": 20, "in_the_pure_crystal": 4.0}, "3 THz": {"by_the_defects": 130, "by_their_mass_alone": 39, "by_their_bonds_alone": 140, "in_the_pure_crystal": 22}, "4 THz": {"by_the_defects": 83, "by_their_mass_alone": 18, "by_their_bonds_alone": 75, "in_the_pure_crystal": 33}}}, "lowest_resonance": {"frequency_THz": 2.1}, "the_guest's_neighbours": [{"to": "4 Ge", "distance_Å": 2.53, "stretching_constant_eV_per_Å2": 9.3}], "Si's_neighbours_in_the_pure_crystal": [{"to": "4 Ge", "distance_Å": 2.4, "stretching_constant_eV_per_Å2": 7.3}], "principal_stiffnesses_against_moving_that_atom_alone_eV_per_Å2": {"Nb": [14.1, 14.1, 14.1], "Si in the pure crystal": [13.1, 13.1, 13.1]}}, "HSE06": {"mean_conductivity_at_300_K_without_free_carriers_W_per_m_K": {"pure": 133, "1e17 per cm³": 132, "1e18 per cm³": 122, "1e19 per cm³": 90.2, "1e20 per cm³": 45.5, "1e21 per cm³": 18.4}, "defects_per_cm3_that_lower_it_by": {"a tenth": 1.3e+18, "half": 3.2e+19}, "with_1e20_defects_per_cm3": {"fall_at_300_K_percent": 66, "added_thermal_resistivity_at_300_K_m_K_per_kW": 14, "conductivity_at_300_K_with_part_of_the_scattering_W_per_m_K": {"the change of mass alone": 77.1, "the change of the bonds alone": 52.5}, "other_conductivities_W_per_m_K": {"at 200 K": {"pure": 203, "with_defects": 64.9}, "at 400 K": {"pure": 99.5, "with_defects": 36.7}, "at 600 K": {"pure": 64.4, "with_defects": 27.4}, "with boundaries that limit free paths to 20 nm, at 300 K": {"pure": 10.7, "with_defects": 7.45}, "with boundaries that limit free paths to 100 nm, at 300 K": {"pure": 30.5, "with_defects": 14.3}, "with boundaries that limit free paths to 1000 nm, at 300 K": {"pure": 75.5, "with_defects": 24.1}}, "below_which_half_of_the_heat_is_carried_by_relaxation_times_at_300_K": {"frequency_THz": {"pure": 2.2}, "free_path_nm": {"pure": 810}}, "mean_scattering_rates_of_phonons_at_300_K_per_ns": {"0.5 THz": {"by_the_defects": 0.042, "by_their_mass_alone": 0.0077, "by_their_bonds_alone": 0.033, "in_the_pure_crystal": 0.68}, "1 THz": {"by_the_defects": 0.8, "by_their_mass_alone": 0.14, "by_their_bonds_alone": 0.59, "in_the_pure_crystal": 1.9}, "1.5 THz": {"by_the_defects": 7.1, "by_their_mass_alone": 1.0, "by_their_bonds_alone": 3.9, "in_the_pure_crystal": 2.6}, "2 THz": {"by_the_defects": 210, "by_their_mass_alone": 6.2, "by_their_bonds_alone": 25, "in_the_pure_crystal": 3.8}, "3 THz": {"by_the_defects": 140, "by_their_mass_alone": 39, "by_their_bonds_alone": 140, "in_the_pure_crystal": 22}, "4 THz": {"by_the_defects": 86, "by_their_mass_alone": 18, "by_their_bonds_alone": 79, "in_the_pure_crystal": 30}}}, "lowest_resonance": {"frequency_THz": 2.1}, "the_guest's_neighbours": [{"to": "4 Ge", "distance_Å": 2.52, "stretching_constant_eV_per_Å2": 9.7}], "Si's_neighbours_in_the_pure_crystal": [{"to": "4 Ge", "distance_Å": 2.4, "stretching_constant_eV_per_Å2": 7.7}], "principal_stiffnesses_against_moving_that_atom_alone_eV_per_Å2": {"Nb": [14.1, 14.1, 14.1], "Si in the pure crystal": [13.5, 13.5, 13.5]}}, "PBEsol": {"mean_conductivity_at_300_K_without_free_carriers_W_per_m_K": {"pure": 107, "1e17 per cm³": 106, "1e18 per cm³": 98.2, "1e19 per cm³": 73.2, "1e20 per cm³": 38.4, "1e21 per cm³": 15.7}, "defects_per_cm3_that_lower_it_by": {"a tenth": 1.2e+18, "half": 3.5e+19}, "with_1e20_defects_per_cm3": {"fall_at_300_K_percent": 64, "added_thermal_resistivity_at_300_K_m_K_per_kW": 17, "conductivity_at_300_K_with_part_of_the_scattering_W_per_m_K": {"the change of mass alone": 65.6, "the change of the bonds alone": 43.4}, "other_conductivities_W_per_m_K": {"at 200 K": {"pure": 168, "with_defects": 54.5}, "at 400 K": {"pure": 77.5, "with_defects": 30.7}, "at 600 K": {"pure": 48.1, "with_defects": 22.5}, "with boundaries that limit free paths to 20 nm, at 300 K": {"pure": 9.7, "with_defects": 6.72}, "with boundaries that limit free paths to 100 nm, at 300 K": {"pure": 26.1, "with_defects": 12.6}, "with boundaries that limit free paths to 1000 nm, at 300 K": {"pure": 61.0, "with_defects": 20.8}}, "below_which_half_of_the_heat_is_carried_by_relaxation_times_at_300_K": {"frequency_THz": {"pure": 1.9}, "free_path_nm": {"pure": 840}}, "mean_scattering_rates_of_phonons_at_300_K_per_ns": {"0.5 THz": {"by_the_defects": 0.063, "by_their_mass_alone": 0.0099, "by_their_bonds_alone": 0.052, "in_the_pure_crystal": 0.9}, "1 THz": {"by_the_defects": 1.3, "by_their_mass_alone": 0.19, "by_their_bonds_alone": 0.98, "in_the_pure_crystal": 2.1}, "1.5 THz": {"by_the_defects": 21, "by_their_mass_alone": 1.5, "by_their_bonds_alone": 7.9, "in_the_pure_crystal": 2.7}, "2 THz": {"by_the_defects": 150, "by_their_mass_alone": 15, "by_their_bonds_alone": 140, "in_the_pure_crystal": 7.5}, "3 THz": {"by_the_defects": 97, "by_their_mass_alone": 24, "by_their_bonds_alone": 94, "in_the_pure_crystal": 34}, "4 THz": {"by_the_defects": 83, "by_their_mass_alone": 16, "by_their_bonds_alone": 79, "in_the_pure_crystal": 35}}}, "lowest_resonance": {"frequency_THz": 1.8}, "the_guest's_neighbours": [{"to": "4 Ge", "distance_Å": 2.51, "stretching_constant_eV_per_Å2": 9.4}], "Si's_neighbours_in_the_pure_crystal": [{"to": "4 Ge", "distance_Å": 2.41, "stretching_constant_eV_per_Å2": 7.2}], "principal_stiffnesses_against_moving_that_atom_alone_eV_per_Å2": {"Nb": [13.5, 13.5, 13.5], "Si in the pure crystal": [12.3, 12.3, 12.3]}}}, "agreement": "At 300 K, 1e20 of these defects per cm³ lower the mean conductivity by 65% in r²SCAN, 66% in HSE06 and 64% in PBEsol. So the methods agree closely on the added resistivity, whose largest value is 1.16 times the smallest. Beside that of the Si that it replaces, the guest's mean stiffness is 8% higher in r²SCAN, 4% higher in HSE06 and 10% higher in PBEsol. In every method the change of the bonds alone scatters more than that of mass. The lowest resonance is at 2.1 THz in r²SCAN, 2.1 THz in HSE06 and 1.8 THz in PBEsol.", "structure": {"host": {"cell_in_Å": {"r²SCAN": {"a": 5.553}, "HSE06": {"a": 5.546}, "PBEsol": {"a": 5.56}}, "sites_in_r²SCAN": [["Ge", "4a", 0.0, 0.0, 0.0], ["Si", "4c", 0.25, 0.25, 0.25]], "starting_structure": "a calculated one from the Materials Project"}, "the_guest's_place_in_r²SCAN_as_fractions_of_the_cell": [0.249, 0.249, 0.251], "nearby_atoms_in_r²SCAN_in_Å_from_the_guest_with_x_along_a_and_y_in_the_plane_of_a_and_b": [["Nb", 0.0, 0.0, 0.0], ["Ge", -1.46, -1.46, -1.46], ["Ge", 1.46, 1.46, -1.46], ["Ge", 1.46, -1.46, 1.46], ["Ge", -1.46, 1.46, 1.46], ["Si", -2.8, -2.8, -0.02], ["Si", -2.8, -0.01, -2.8], ["Si", 2.8, -0.01, 2.8], ["Si", 0.02, -2.8, 2.8], ["Si", 2.8, -2.8, 0.01], ["Si", -0.01, -2.8, -2.8], ["Si", -2.8, 2.8, 0.01], ["Si", -2.8, 0.02, 2.8], ["Si", -0.01, 2.8, 2.8], ["Si", 2.81, 2.8, -0.02], ["Si", 0.02, 2.81, -2.81], ["Si", 2.81, 0.02, -2.81]]}, "notes": {"on all the methods": ["These values are for this defect alone, spread at random, with no clusters or precipitates. The higher concentrations may be far more than the crystal can dissolve.", "A charged defect comes with free carriers or with other defects that balance its charge, and their own scattering is left out, as is any heat that carriers conduct. For a shallow dopant, the free carriers can scatter more than the dopant does.", "Scattering by the defect's spin, or by its hopping between equivalent distortions, is left out.", "Spin–orbit coupling is left out.", "In r²SCAN, the added resistivity at 1e20 per cm³ changes by 1.4% without the finest mesh of wavevectors, by relaxation times, and by 1.1% if the second neighbours' own force constants come from the strain alone.", "In the small supercell, one k-point leaves a force of up to 0.14 eV/Å in r²SCAN on the structure that was relaxed with several. So the defect feels its periodic images strongly there, and the other methods' differences from r²SCAN are less sure.", "The real material's atoms are disordered, which scatters phonons strongly. This ordered model conducts much better, so a defect lowers its conductivity by a larger share.", "The pure crystal's own force constants and scattering rates were calculated once beforehand, in 105 core-hours, which the runs below leave out.", "VASP prints its BRMIX warning once in a charged cell's first, rough run, since that starts from neutral atoms' density. That one is harmless."], "on PBEsol": ["Left free, it lost some of the symmetry of r²SCAN's structure in the small supercell, but gained under 1 meV by that. The single k-point lacks that symmetry too and is the likely cause, so it was relaxed again with the symmetry held, and that is the structure used."]}, "run_times": ["r²SCAN relaxation in VASP, 2 runs (64 to 216 atoms): 434 to 1,275 s each on 32 vCPUs (AMD EPYC, Intel Xeon).", "r²SCAN relaxation in VASP (64 atoms): 124 s on 16 vCPUs (AMD EPYC).", "r²SCAN force constants in VASP (64 atoms): 1,020 s on 16 vCPUs (AMD EPYC).", "the change in the force constants, and the supercell's stability, 4 runs: 2 s each on 4 vCPUs (AMD EPYC, Intel Xeon).", "r²SCAN force constants in VASP, 2 runs (216 atoms): 1,720 to 3,242 s each on 32 vCPUs (AMD EPYC, Intel Xeon).", "the change in the force constants, matched between the supercells, 3 runs: 1 to 2 s each on 4 vCPUs (AMD EPYC).", "the T-matrix, and the Boltzmann equation in phono3py, 3 runs: 272 to 300 s each on 16 vCPUs (AMD EPYC, Intel Xeon).", "the scattering's phase shifts, for any resonances, 3 runs: 64 to 99 s each on 16 vCPUs (AMD EPYC).", "HSE06 relaxation in VASP (64 atoms): 664 s on 16 vCPUs (AMD EPYC).", "HSE06 single point, with the orbitals' phases, in VASP (64 atoms): 617 s on 16 vCPUs (AMD EPYC).", "HSE06 force constants in VASP, 2 runs (64 atoms): 1,200 to 1,550 s each on 16 vCPUs (AMD EPYC).", "PBEsol relaxation in VASP, 2 runs (64 atoms): 115 to 129 s each on 16 vCPUs (AMD EPYC, Intel Xeon).", "PBEsol force constants in VASP (64 atoms): 275 s on 16 vCPUs (Intel Xeon)."]}